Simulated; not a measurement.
{"formula": "LiYF4", "space_group": "I4_1/a", "property": "the elastic constants, and the bulk, shear and Young's moduli", "method": {"name": "small strains, starting from the crystal as relaxed in BLYP", "program": "our DFT code", "run_in": "BLYP", "as_run": ["Our DFT code strained the relaxed crystal, in BLYP."], "in_general": "The cell is strained slightly along each independent direction, its atoms are relaxed, and the elastic constants are read from the stresses, in the ground state's own method and magnetic order. The moduli are Hill's means for a dense polycrystal at 0 K. They say how a perfect crystal gives at first, and nothing of when it yields or breaks. Our DFT code, VASP or ABINIT gives the forces and stresses, and our own scripts fit the constants to them. Outside our DFT code they also relax the atoms, and they correct VASP's stress for its cutoff."}, "notes": ["Our DFT code strained the relaxed crystal, in BLYP."], "structure": {"origin_choice": 2, "cell": {"a": 5.26, "c": 10.912}, "sites": [["Li", "4a", 0, 0.25, 0.125], ["Y", "4b", 0, 0.25, 0.625], ["F", "16f", 0.1647, 0.0324, 0.7951]], "relaxed_in": "BLYP", "starting_structure": "a measured one from the Crystallography Open Database"}, "values": {"bulk_modulus_in_GPa": 75, "shear_modulus_in_GPa": 33, "Young's_modulus_in_GPa": 87}, "notes_on_the_results": {"notes": ["Elastic constants in GPa (atoms relaxed under strains of about 1%, x along a and y in the plane of a and b): C₁₁ = 114, C₁₂ = 47.0, C₁₃ = 54.4, C₃₃ = 145, C₄₄ = 36.6, C₆₆ = 26.0, C₁₆ = 9.7.", "A polycrystal, by Hill's mean: bulk modulus 75.4 GPa, shear modulus 33.1 GPa, Young's modulus 86.7 GPa, Poisson's ratio 0.31."]}, "run_times": {"this_calculation": ["Our DFT code, BLYP relaxation in a fixed cell for the elastic constants, 3 runs (12 atoms, 128 k-points): from 2 s (1 step) to 18 s (5 steps) on 4 vCPUs (AMD EPYC), summing to 37 s.", "Our DFT code, BLYP relaxation in a fixed cell for the elastic constants, 2 runs (12 atoms, 128 k-points, 6 steps): 8 s each on 16 vCPUs (AMD EPYC).", "Together these used 6.7 vCPU-minutes."]}}